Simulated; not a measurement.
{"formula": "Cu2PdO4", "space_group": "P-1", "property": "magnetic ground state among collinear orders", "method": {"name": "r²SCAN", "program": "dft", "known_error": "On insulators without a U in our tests, it told rightly whether a magnet has a net moment or is an antiferromagnet in 124 of 135, missed measured ordered moments by 0.4 μB on average, and gave an order to 9 of 22 that really have none. Its competing phases and elements may have used any of our builds. Put on one zero, their energies agreed within 0.13 meV per atom in nine of ten, but about one magnetic run in fifty ended in another state."}, "notes": ["The moments are spins alone, and a site's is that within a sphere whose radius is about 0.4 of its atom's shortest bond.", "r²SCAN binds monovalent Cu in oxides too weakly against divalent Cu and the metal, by about 0.1 eV for each Cu atom in our test against measurement. So it makes Cu₂O unstable against CuO and Cu, though the real one is stable."], "caution": "Some of these results are doubtful; see the notes after them.", "structure": {"cell": {"a": 3.11, "b": 4.99, "c": 5.246, "alpha": 66.26, "beta": 80.75, "gamma": 85.03}, "sites": [["Cu", "2i", 0.3253, 0.3035, 0.4316], ["Pd", "1a", 0, 0, 0], ["O", "2i", 0.1136, 0.4235, 0.7422], ["O", "2i", 0.4296, 0.037, 0.2446]], "relaxed_in": "r²SCAN", "starting_structure": "a calculated one from the Alexandria database"}, "values": {"magnetic_order": "antiferromagnetic", "kind_of_order_is_decided_in_this_method": true, "net_moment_μB_per_formula_unit": 0.0, "site_moments_μB": {"Cu": [0.56, -0.56]}, "list_of_orders_from_another_structure_or_filling": [{"order": "spins opposed in none of the Cu–Cu pairs at 2.79 Å, all at 3.23 Å and all at 4.19 Å", "energy_meV_per_magnetic_atom": -1.2}, {"order": "parallel spins", "energy_meV_per_magnetic_atom": 0}, {"order": "spins opposed in none of the Cu–Cu pairs at 2.79 Å, none at 3.23 Å and all at 4.19 Å", "energy_meV_per_magnetic_atom": 14.0}, {"order": "spins opposed in 1/4 of the Cu–Cu pairs at 2.79 Å, 1/4 at 3.23 Å and all at 4.19 Å", "energy_meV_per_magnetic_atom": 36}, {"order": "the ground state's order (spins opposed in all of the Cu–Cu pairs at 2.79 Å, all at 3.23 Å and all at 4.19 Å)", "energy_meV_per_magnetic_atom": 38}]}, "ground_state": {"method": "r²SCAN", "program": "dft", "energy_above_hull_meV_per_atom": 81}, "notes_on_the_results": {"notes": ["By their coarse meshes of k-points, the list's energies can be several meV off.", "The runs in the list of orders had another structure, spin state or filling of the orbitals than the ground state, so their energies don't measure the coupling of its spins.", "The crystal's relaxation began in space group C2/m with 7 atoms in the primitive cell, and didn't keep that symmetry.", "Spins are opposed in all of the Cu–Cu pairs at 2.70 Å and in all at 2.90 Å. The spins form alternating (011) layers, 2.0 to 2.2 Å apart.", "This is the lowest state found from 24 collinear starts. The list's distances and energies, per Cu, are from rougher runs with fewer k-points, on one structure from earlier in the search, far from the final one. With the two compared states relaxed and with the full k-points, this state lies 8.7 meV per Cu below parallel spins. The order that is lowest in the list ends 51 meV per Cu above this one. It seems to lack the change of structure that this one has. So that difference may be no coupling of the spins, and the pattern of the opposed spins is in doubt. The list leaves out further states, from +39 up.", "This order ends lower than in the list, after a relaxation that strains the crystal by up to 11.2% and shifts atoms by up to 0.16 Å.", "Parallel spins gain 40 meV per Cu by a distortion that changes the crystal's symmetry, to which an opposed order led, and the comparison allows for that.", "Without a U, the gap in r²SCAN of a compound with moments on an open d shell can be several times too narrow."]}}